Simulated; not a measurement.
{"property": "core-level binding energies and their shifts (XPS)", "surface": "bare NiSi(010), in the setting Pnma, whose b is the shortest axis", "species": "SO2 (sulfur dioxide), adsorbed whole. 2 of its O are each bonded to 1 Si of the surface; its S is bonded to 1 Ni of the surface.", "structure_from": "r²SCAN+rVV10 in our DFT code relaxed it, after a search with a learned potential. It's the lowest structure found in which the adsorbate stays whole, and its reactions, which may lead lower, weren't searched for. In that functional it lies at -3.43 eV from the clean slab and the free adsorbate.", "series": ["Core levels after adsorption of SO2 on bare silicides and aluminides, changing the compound"], "slab": "The slab was cut from the bulk crystal, with 5 atomic layers. The lowest 2 are held at the bulk's places. Here its cell has 40 Ni, 40 Si, 2 O and S in all, on 1.13 nm², which makes 0.89 of the added species per nm². This five-layer slab takes a (1×2) distortion of up to 0.5 Å, which is calculated and not a measured one, and an adsorbate can change it. The clean face is metastable, as a rearranged form of a slab of 80 atoms lies about 0.1 eV lower in r²SCAN+rVV10.", "definition": "A binding energy is the energy that takes one electron out of that atom's core shell, with the other electrons relaxed and the nuclei held, as in the main line of an X-ray photoelectron spectrum (XPS). It counts from the Fermi level. For a shift from a gas, the clean face's work function is added. A shift is this line less the other, so that a positive one is a higher binding energy. Its initial-state part is the change in the depth of the shell's Kohn–Sham level without a hole, and its final-state part is the rest, which is negative where the hole is better screened. Satellites, multiplets and vibrations are left out.", "method": "Plane-wave PAW DFT in VASP 6.6.1, in r²SCAN, RPBE and PBEsol, all on that one structure, with a cutoff of 450 eV, real-space projectors, Gaussian smearing of 0.15 eV, a shifted 3×3 mesh, and the Coulomb kernel cut off across the vacuum. The PAW files are Ni, Si_GW, O and S_GW. Each energy is the difference of two self-consistent total energies, with and without the hole (ΔSCF). The hole is spherical and has no spin, and the rest of the core is frozen. The runs have no spin. The electron goes to the Fermi level. Our own classical correction, for a charge and its mirror image with the calculated dipole, takes out the repulsion of the hole's periodic images. Charges are Bader's, from critic2, and count the hole's own. They're only a rough guide to a shift, since a hole makes its atom's basin swell, and the border between two atoms of one element moves easily. So a species' gain of Bader electrons overstates what the hole draws from the slab, most of all where its atom is bonded to the surface. A bond here is a distance within about 0.4 Å of the sum of two covalent radii.", "scale": "The calculation gives only differences, so each functional is made to match one measured line of each element, which no shift depends on: S 2p3/2 at 170.2 eV in H2S gas (as given by Jolly, 1980); O 1s at 539.9 eV in H2O gas (as given by Ozaki et al., 2016); Ni 2p3/2 at 852.8 eV from the Fermi level in NiAl (as given by Hsu et al., 1988); Si 2p3/2 at 107.1 eV in SiH4 gas (our estimate from the 107.3 eV that Ozaki et al., 2016 give for Si 2p, which we take for the doublet's centre).", "known_errors": "Our lab check was on faces of metals, clean and with atoms or small molecules. r²SCAN missed 19 measured shifts of the substrate's own top atoms by 0.07 eV on average, or 20% of their mean size (RPBE by 0.06 eV and PBEsol by 0.06 eV), and by 0.1 at most, and had the right sign in 15 of the 15 of 0.2 eV or more. It missed 34 binding energies by 0.20 eV on average, or 0.05% (RPBE by 0.26 eV and PBEsol by 0.27 eV), and by 0.7 at most. In a change of those from one species or surface to another it missed by 0.29 eV, or 23% of the changes' mean size. That met our own marks. It had no case like this one, with such a species on this sort of substrate, so these values' errors may be larger. The scale of Ni is set in a metallic crystal, and carries over to other materials less well. On such scales r²SCAN's binding energies of gases were off from measurements by -0.1 to +0.1 eV for Sn, -1.2 to -0.3 eV for Ti, -1.1 to -0.3 eV for Cr, +0.3 to +0.4 eV for Fe and +0.2 to +0.9 eV for Co (at most 0.3%), and no other element was tested. A distance between such a line and another element's has that error too, and shifts between like compounds should be surer. On the molecules by which we chose the PAW files, r²SCAN's shifts differed on average from those of all-electron PySCF, whose whole core relaxes, by 0.29 eV for S (6%; 6 molecules; 0.05 eV in the final-state part alone), 0.03 eV for O (2%; 8 molecules; 0.05 eV in the final-state part alone), 0.08 eV for Ni (8%; 3 molecules; 0.23 eV in the final-state part alone) and 0.18 eV for Si (7%; 6 molecules; 0.11 eV in the final-state part alone). In tests on Al, Cu or Ru, a line moved by 0.02 eV on average and 0.07 at most with the holes twice as far apart, at the same coverage (6 holes, in PBEsol); by 0.01 eV on average and 0.02 at most with a finer k-mesh (6 holes, in PBEsol); by 0.04 eV on average and 0.14 at most with a cutoff of 600 eV and exact projectors (6 holes, in r²SCAN). At the top of a tall species the holes' distance moved one by 0.11 eV. No thicker slab of a metal was tested. No shift of a surface species from a free molecule was checked against measurements, and such a one also has the error of the face's vacuum level. The lines are for this coverage, and include the field of the species in the other cells. In three PBEsol tests outside metals, a quarter of the coverage moved a line by 0.14 to 0.37 eV, or 14 to 27% of the species' change to the vacuum level. A line also depends on its structure: bonds 0.02 Å shorter moved one molecule's Hf 4f by 0.22 eV.", "substrate": {"about": "Its own lines are of a hole in a supercell of 96 atoms of the bulk crystal, at the slab's calculated lattice. The scales' crystals have lattices of their own, so even a pure metal's line can differ a little from the one that sets its scale.", "binding_energy_eV": {"Ni 2p3/2": {"r²SCAN": 853.74, "RPBE": 853.68, "PBEsol": 853.66}, "Si 2p3/2": {"r²SCAN": 99.57, "RPBE": 99.68, "PBEsol": 99.77}}, "clean_face's_work_function_eV": {"r²SCAN": 4.72, "RPBE": 4.54, "PBEsol": 4.73}, "work_function_with_the_species_in_r²SCAN_eV": 4.87}, "lines": [{"line": "S 2p3/2", "atom": "S1", "which_is": "S in SO2, bonded to 2 O, and to Ni of the surface", "atoms_like_it_with_itself": 1, "bond_lengths_ang": {"O": [1.62, 1.63], "surface Ni": [2.3]}, "height_over_the_clean_face's_outermost_heavy_atom_ang": 1.8, "binding_energy_eV": {"r²SCAN": 164.78, "RPBE": 164.68, "PBEsol": 164.71}, "shifts": [{"from": "free SO2's S bonded to 2 O", "eV": {"r²SCAN": -5.25, "RPBE": -5.23, "PBEsol": -5.09}, "initial-state_part_in_r²SCAN_eV": -0.92, "final-state_part_in_r²SCAN_eV": -4.33}], "in_r²SCAN": {"bader_charge_without_and_with_the_hole_e": [1.25, 0.82], "species'_gain_of_bader_electrons_with_the_hole": 0.82, "correction_for_the_hole's_images_already_included_eV": 0.0}}, {"line": "O 1s", "atom": "O2", "which_is": "O in SO2, bonded to S, and to Si of the surface", "atoms_like_it_with_itself": 2, "bond_lengths_ang": {"S": [1.62], "surface Si": [1.72]}, "height_over_the_clean_face's_outermost_heavy_atom_ang": 1.6, "binding_energy_eV": {"r²SCAN": 531.63, "RPBE": 531.55, "PBEsol": 531.7}, "shifts": [{"from": "free SO2's O bonded to S", "eV": {"r²SCAN": -3.52, "RPBE": -3.65, "PBEsol": -3.5}, "initial-state_part_in_r²SCAN_eV": -0.08, "final-state_part_in_r²SCAN_eV": -3.44}], "in_r²SCAN": {"bader_charge_without_and_with_the_hole_e": [-1.37, -0.85], "species'_gain_of_bader_electrons_with_the_hole": 0.58, "correction_for_the_hole's_images_already_included_eV": -0.01}}, {"line": "Ni 2p3/2", "atom": "Ni3", "which_is": "surface Ni bonded to 4 Si, and to S of the species", "atoms_like_it_with_itself": 1, "bond_lengths_ang": {"Si": [2.22, 2.26, 2.34, 2.42], "species S": [2.3]}, "height_over_the_clean_face's_outermost_heavy_atom_ang": 0.2, "binding_energy_eV": {"r²SCAN": 853.17, "RPBE": 853.12, "PBEsol": 853.13}, "shifts": [{"from": "the substrate's own line", "eV": {"r²SCAN": -0.57, "RPBE": -0.56, "PBEsol": -0.54}, "initial-state_part_in_r²SCAN_eV": -0.49, "final-state_part_in_r²SCAN_eV": -0.08}], "in_r²SCAN": {"bader_charge_without_and_with_the_hole_e": [-0.34, 0.01], "correction_for_the_hole's_images_already_included_eV": 0.0}}, {"line": "Si 2p3/2", "atom": "Si4", "which_is": "surface Si bonded to 4 Ni and Si, and to O of the species", "atoms_like_it_with_itself": 2, "bond_lengths_ang": {"Ni": [2.27, 2.36, 2.37, 2.43], "Si": [2.49], "species O": [1.72]}, "height_over_the_clean_face's_outermost_heavy_atom_ang": 0.1, "binding_energy_eV": {"r²SCAN": 99.85, "RPBE": 99.91, "PBEsol": 100.0}, "shifts": [{"from": "the substrate's own line", "eV": {"r²SCAN": 0.29, "RPBE": 0.23, "PBEsol": 0.24}, "initial-state_part_in_r²SCAN_eV": 0.12, "final-state_part_in_r²SCAN_eV": 0.17}], "in_r²SCAN": {"bader_charge_without_and_with_the_hole_e": [0.97, 0.31], "correction_for_the_hole's_images_already_included_eV": 0.0}}], "agreement_of_the_functionals": {"shifts_whose_sign_they_agree_on": 4, "shifts_whose_sign_they_disagree_on": 0, "their_mean_span": "0.10 eV, or 4% of the shifts' mean size"}, "clean_face's_top_atoms'_binding_energies_in_r²SCAN_eV": ["Si bonded to 4 Ni and Si, 0.0 Å deep: 98.99", "Ni bonded to 4 Si, 0.0 Å deep: 852.90", "Si bonded to 5 Ni, 0.0 Å deep: 99.49", "Ni bonded to 5 Si, 0.1 Å deep: 852.82", "Ni bonded to 6 Si, 1.4 Å deep: 853.49", "Si bonded to 6 Ni and Si, 1.7 Å deep: 99.35", "Ni bonded to 6 Si, 2.0 Å deep: 853.55"], "structure": {"about": "In Å, with z along the outward normal. The atoms with lines are numbered, and the rest of the species and the slab's nearest atoms follow.", "cell_ang": [[10.179, 0.0, 0.0], [0.0, 11.095, 0.0], [0.0, 0.0, 19.0]], "atoms": ["S1 0.00 0.00 0.00", "O2 -1.61 -0.15 -0.20", "Ni3 0.85 1.38 -1.63", "Si4 0.14 -2.40 -1.74", "O 0.47 -1.53 -0.30", "Si -2.34 0.18 -1.72", "Si 2.71 0.19 -1.87", "Si -0.54 0.75 -3.31", "Ni -1.55 -3.92 -1.84", "Si 1.90 2.52 -3.39", "Ni -1.43 -1.45 -3.23", "Ni 1.00 -4.59 -1.93", "Si 0.28 3.74 -1.80", "Ni 1.11 -0.86 -3.35", "Si 2.01 -3.04 -3.26", "Ni -1.56 2.41 -1.96", "Ni 3.59 2.30 -1.91", "Si -0.58 -4.95 -3.50", "Si 0.15 -2.03 -5.05", "Ni -4.08 1.62 -1.81", "Ni 1.03 1.19 -5.07"]}, "run_times": ["the ground state of a slab in VASP, in PBEsol and then RPBE and then r²SCAN (83 atoms): 1,391 s on 16 vCPUs (AMD EPYC).", "a core hole of a slab in VASP, in PBEsol and then RPBE and then r²SCAN, 4 runs (83 atoms): 983 to 1,578 s each on 16 vCPUs (AMD EPYC)."]}